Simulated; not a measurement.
{"formula": "ScPd6Sb2", "space_group": "C2/m", "property": "electric field gradients and quadrupole couplings", "method": {"name": "r²SCAN", "program": "our DFT code", "known_error": "In our tests on 74 crystals, 83 quadrupole couplings of various elements lay typically 10% from the measured ones, and within 25% four times in five, though small ones can be far off."}, "notes": ["The gradients are for atoms at rest. Vzz is the tensor's principal value of largest size. A coupling is the size of eQVzz/h, for the isotope's tabulated quadrupole moment Q (Stone, IAEA, INDC(NDS)-0833, 2021). A site's number counts its element's sites in the structure's order.", "Spin–orbit coupling is left out, which can move the gradients at and beside Sb. In our tests it moved some heavy elements' by next to nothing, and Bi's in Bi₂Se₃ by over half."], "caution": "Some of these results are doubtful; see the notes after them.", "values": {"sites": {"Sc": {"Vzz_1e21_V_per_m2": 2.42, "asymmetry": 0.52, "isotope": "45Sc", "quadrupole_coupling_size_MHz": 12.8, "highest_NQR_line_MHz": 2.67}, "Pd1": {"Vzz_1e21_V_per_m2": 7.6, "asymmetry": 0.15, "isotope": "105Pd", "quadrupole_coupling_size_MHz": 121, "highest_NQR_line_MHz": 36.2}, "Pd2": {"Vzz_1e21_V_per_m2": -4.6, "asymmetry": 0.62, "isotope": "105Pd", "quadrupole_coupling_size_MHz": 73.4, "highest_NQR_line_MHz": 20.7}, "Pd3": {"Vzz_1e21_V_per_m2": 4.32, "asymmetry": 0.94, "isotope": "105Pd", "quadrupole_coupling_size_MHz": 68.9, "highest_NQR_line_MHz": 18.4}, "Sb": {"Vzz_1e21_V_per_m2": -5.76, "asymmetry": 1.0, "isotope": "121Sb", "quadrupole_coupling_size_MHz": 75.6, "highest_NQR_line_MHz": 20.0}}}, "structure": {"cell": {"a": 9.015, "b": 4.264, "c": 8.274, "beta": 108.09}, "sites": [["Sc", "2a", 0, 0, 0], ["Pd", "4i", 0.0092, 0, 0.3232], ["Pd", "4i", 0.3394, 0, 0.4376], ["Pd", "4i", 0.3477, 0, 0.0945], ["Sb", "4i", 0.3036, 0, 0.7489]], "relaxed_in": "r²SCAN", "starting_structure": "a calculated one from the Alexandria database"}, "ground_state": {"method": "r²SCAN", "program": "our DFT code", "energy_above_hull_meV_per_atom": 74, "magnetic_order": "none"}, "notes_on_the_results": {"notes": ["By Löwdin's projections, Sb's p orbital along the axis of Vzz holds 1.18 electrons, and the two across it 1.15 each on average. These counts move charge from anions to cations, so they compare only between sites with like neighbours, and to about 0.03 electron. In our tests an imbalance of under 0.2 electron followed the gradient poorly.", "The gradient at Pd1, Pd2 and Pd3 is what is left of large parts that cancel. In our repeats of gradients over 0.3 × 10²¹ V/m² that passed our other checks, our DFT code's and VASP's sizes differed by over a quarter at 3 of 36 sites of Pd and 12 of 55 of Pt.", "At Sc, Pd1, Pd2 and Pd3, a coarser mesh of k-points may change the gradient by up to a quarter, or by 0.04 × 10²¹ V/m² where it is small.", "Where the asymmetry is near 1, Vzz's sign and axis say little."]}, "run_times": {"this_property": ["Our DFT code, r²SCAN single point with electric field gradients, 2 runs (9 atoms): 18 s (1,470 k-points) and 40 s (2,700 k-points) on 16 vCPUs (AMD EPYC).", "Our DFT code, r²SCAN single point (9 atoms, 576 k-points): 17 s on 16 vCPUs (AMD EPYC).", "Together these used 20 vCPU-minutes."]}}